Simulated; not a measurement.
{"property": "core-level binding energies and their shifts (XPS)", "surface": "bare Mo(110)", "species": "What this step leaves on the surface.", "step": "Dissociative adsorption, on bare Mo(110): Ti(NMe₂)₄ dissociates at its bond to NMe₂", "equation": "Ti(NMe₂)₄ → Ti(NMe₂)₃* + NMe₂*", "notation": "A star marks what is bound to the surface. NMe₂ is dimethylamido.", "molecules": ["Ti(NMe₂)₄, tetrakis(dimethylamido)titanium (TDMAT)"], "structure_from": "r²SCAN+rVV10 in our DFT code relaxed it, after a search with a learned potential. In that functional the step's energy is -3.91 eV, where a negative one is downhill. That doesn't show that the step occurs, and the product may have lower forms.", "series": ["Core levels after a step on several surfaces: Ti(NMe₂)₄ dissociates at its bond to NMe₂, changing the surface", "Core levels after a step on bare Mo(110): M(NMe₂)₄ dissociates at its bond to NMe₂, changing the central atom M", "Core levels after a step on bare Mo(110): TiL₄ dissociates at its bond to L, changing the ligand L", "Core levels after a step on bare Mo(110): Ti(NMe₂)₄ loses one NMe₂ after another, the first as it arrives from the gas, changing the number of ligands already lost"], "slab": "The slab was cut from the bulk crystal, with 4 atomic layers. The lowest 2 are held at the bulk's places. Here its cell has 64 Mo, Ti, 8 C, 4 N and 24 H in all, on 1.12 nm², which makes 0.89 of the added species per nm².", "definition": "A binding energy is the energy that takes one electron out of that atom's core shell, with the other electrons relaxed and the nuclei held, as in the main line of an X-ray photoelectron spectrum (XPS). It counts from the Fermi level. For a shift from a gas, the clean face's work function is added. A shift is this line less the other, so that a positive one is a higher binding energy. Its initial-state part is the change in the depth of the shell's Kohn–Sham level without a hole, and its final-state part is the rest, which is negative where the hole is better screened. Satellites, multiplets and vibrations are left out.", "method": "Plane-wave PAW DFT in VASP 6.6.1, in r²SCAN, RPBE and PBEsol, all on that one structure, with a cutoff of 450 eV, real-space projectors, Gaussian smearing of 0.15 eV, a Γ-centred 3×3 mesh, and the Coulomb kernel cut off across the vacuum. The PAW files are Mo_sv, Ti_sv, C, N_GW and H. Each energy is the difference of two self-consistent total energies, with and without the hole (ΔSCF). The hole is spherical and has no spin, and the rest of the core is frozen. The runs have no spin. The electron goes to the Fermi level. Our own classical correction, for a charge and its mirror image with the calculated dipole, takes out the repulsion of the hole's periodic images. Charges are Bader's, from critic2, and count the hole's own. They're only a rough guide to a shift, since a hole makes its atom's basin swell, and the border between two atoms of one element moves easily. So a species' gain of Bader electrons overstates what the hole draws from the slab, most of all where its atom is bonded to the surface. A bond here is a distance within about 0.4 Å of the sum of two covalent radii.", "scale": "The calculation gives only differences, so each functional is made to match one measured line of each element, which no shift depends on: Ti 2p3/2 at 453.8 eV from the Fermi level in titanium (as given by the X-Ray Data Booklet); N 1s at 405.52 eV in NH3 gas (as given by Jana and Herbert, 2023); C 1s at 290.84 eV in CH4 gas (as given by Wang and Chong, 2025); Mo 3d5/2 at 227.9 eV from the Fermi level in molybdenum (as given by the X-Ray Data Booklet).", "known_errors": "Our lab check was on faces of metals, clean and with atoms or small molecules. r²SCAN missed 19 measured shifts of the substrate's own top atoms by 0.07 eV on average, or 20% of their mean size (RPBE by 0.06 eV and PBEsol by 0.06 eV), and by 0.1 at most, and had the right sign in 15 of the 15 of 0.2 eV or more. It missed 34 binding energies by 0.20 eV on average, or 0.05% (RPBE by 0.26 eV and PBEsol by 0.27 eV), and by 0.7 at most. In a change of those from one species or surface to another it missed by 0.29 eV, or 23% of the changes' mean size. That met our own marks. It had no case like this one, with such a species on this sort of substrate, so these values' errors may be larger. A transition metal's own line in a compound is less sure: r²SCAN missed 6 measured shifts of Ti, Cr, Fe and Co between gases by 0.45 eV on average, or 18% (HSE06 by 0.30 eV). The scale of Ti is set in a metallic crystal, and carries over to other materials less well. On such scales r²SCAN's binding energies of gases were off from measurements by -0.1 to +0.1 eV for Sn, -1.2 to -0.3 eV for Ti, -1.1 to -0.3 eV for Cr, +0.3 to +0.4 eV for Fe and +0.2 to +0.9 eV for Co (at most 0.3%), and no other element was tested. A distance between such a line and another element's has that error too, and shifts between like compounds should be surer. On the molecules by which we chose the PAW files, r²SCAN's shifts differed on average from those of all-electron PySCF, whose whole core relaxes, by 0.09 eV for Ti (3%; 3 molecules; 0.10 eV in the final-state part alone), 0.04 eV for N (1%; 8 molecules; 0.02 eV in the final-state part alone), 0.05 eV for C (1%; 10 molecules; 0.03 eV in the final-state part alone) and 0.17 eV for Mo (3%; 4 molecules; 0.04 eV in the final-state part alone). In tests on Al, Cu or Ru, a line moved by 0.02 eV on average and 0.07 at most with the holes twice as far apart, at the same coverage (6 holes, in PBEsol); by 0.01 eV on average and 0.02 at most with a finer k-mesh (6 holes, in PBEsol); by 0.04 eV on average and 0.14 at most with a cutoff of 600 eV and exact projectors (6 holes, in r²SCAN). At the top of a tall species the holes' distance moved one by 0.11 eV. No thicker slab of a metal was tested. No shift of a surface species from a free molecule was checked against measurements, and such a one also has the error of the face's vacuum level. The lines are for this coverage, and include the field of the species in the other cells. In three PBEsol tests outside metals, a quarter of the coverage moved a line by 0.14 to 0.37 eV, or 14 to 27% of the species' change to the vacuum level. A line also depends on its structure: bonds 0.02 Å shorter moved one molecule's Hf 4f by 0.22 eV.", "substrate": {"about": "Its own lines are of a hole in a supercell of 64 atoms of the bulk crystal, at the slab's calculated lattice. The scales' crystals have lattices of their own, so even a pure metal's line can differ a little from the one that sets its scale.", "binding_energy_eV": {"Mo 3d5/2": {"r²SCAN": 227.9, "RPBE": 227.9, "PBEsol": 227.9}}, "clean_face's_work_function_eV": {"r²SCAN": 4.63, "RPBE": 4.45, "PBEsol": 4.74}, "work_function_with_the_species_in_r²SCAN_eV": 2.99}, "lines": [{"line": "Ti 2p3/2", "atom": "Ti1", "which_is": "Ti in C6H18N3Ti, bonded to 3 N, and to 2 Mo of the surface", "atoms_like_it_with_itself": 1, "bond_lengths_ang": {"N": [1.91, 2.06, 2.08], "surface Mo": [2.72, 3.49]}, "height_over_the_clean_face's_outermost_heavy_atom_ang": 2.3, "doubt": "So cases with and without spin compare poorly.", "binding_energy_eV": {"RPBE": 454.39, "PBEsol": 454.36}, "shifts": [{"from": "free Ti(NMe2)4's Ti bonded to 4 N", "eV": {"RPBE": -1.56, "PBEsol": -1.21}, "initial-state_part_in_r²SCAN_eV": 1.43, "final-state_part_in_r²SCAN_eV": -2.96}], "in_r²SCAN": {"bader_charge_without_and_with_the_hole_e": [1.62, 1.21], "species'_gain_of_bader_electrons_with_the_hole": 1.22, "correction_for_the_hole's_images_already_included_eV": 0.0}}, {"line": "N 1s", "atom": "N2", "which_is": "N in C2H6N, bonded to 2 C, and to 2 Mo of the surface", "atoms_like_it_with_itself": 1, "bond_lengths_ang": {"C": [1.46, 1.47], "surface Mo": [2.2, 2.24]}, "height_over_the_clean_face's_outermost_heavy_atom_ang": 1.9, "binding_energy_eV": {"r²SCAN": 398.49, "RPBE": 398.53, "PBEsol": 398.68}, "shifts": [{"from": "free Ti(NMe2)4's N bonded to 2 C and Ti", "eV": {"r²SCAN": 0.29, "RPBE": 0.21, "PBEsol": 0.42}, "initial-state_part_in_r²SCAN_eV": 2.46, "final-state_part_in_r²SCAN_eV": -2.17}], "in_r²SCAN": {"bader_charge_without_and_with_the_hole_e": [-1.23, -1.19], "species'_gain_of_bader_electrons_with_the_hole": 0.6, "correction_for_the_hole's_images_already_included_eV": -0.01}}, {"line": "C 1s", "atom": "C3", "which_is": "C in C2H6N, bonded to 3 H and N", "atoms_like_it_with_itself": 2, "bond_lengths_ang": {"H": [1.1, 1.1, 1.1], "N": [1.47]}, "height_over_the_clean_face's_outermost_heavy_atom_ang": 2.8, "binding_energy_eV": {"r²SCAN": 285.49, "RPBE": 285.43, "PBEsol": 285.39}, "shifts": [{"from": "free Ti(NMe2)4's C bonded to 3 H and N (the mean of 8 such atoms, at 290.83 eV in r²SCAN, which lie from 290.77 to 290.88)", "eV": {"r²SCAN": -0.71, "RPBE": -0.87, "PBEsol": -0.67}, "initial-state_part_in_r²SCAN_eV": 1.62, "final-state_part_in_r²SCAN_eV": -2.33}], "in_r²SCAN": {"bader_charge_without_and_with_the_hole_e": [0.31, -0.77], "species'_gain_of_bader_electrons_with_the_hole": 0.58, "range_of_the_like_atoms'_initial-state_shifts_from_this_one_eV": [0.0, 0.24], "correction_for_the_hole's_images_already_included_eV": -0.01}}, {"line": "N 1s", "atom": "N4", "which_is": "N in C6H18N3Ti, bonded to 2 C and Ti, and to Mo of the surface", "atoms_like_it_with_itself": 2, "bond_lengths_ang": {"C": [1.47, 1.47], "Ti": [2.08], "surface Mo": [2.23]}, "height_over_the_clean_face's_outermost_heavy_atom_ang": 2.4, "binding_energy_eV": {"r²SCAN": 398.55, "RPBE": 398.56, "PBEsol": 398.7}, "shifts": [{"from": "free Ti(NMe2)4's N bonded to 2 C and Ti", "eV": {"r²SCAN": 0.35, "RPBE": 0.24, "PBEsol": 0.44}, "initial-state_part_in_r²SCAN_eV": 2.42, "final-state_part_in_r²SCAN_eV": -2.07}], "in_r²SCAN": {"bader_charge_without_and_with_the_hole_e": [-1.28, -1.21], "species'_gain_of_bader_electrons_with_the_hole": 0.67, "correction_for_the_hole's_images_already_included_eV": -0.01}}, {"line": "N 1s", "atom": "N5", "which_is": "N in C6H18N3Ti, bonded to 2 C and Ti", "atoms_like_it_with_itself": 1, "bond_lengths_ang": {"C": [1.44, 1.45], "Ti": [1.91]}, "height_over_the_clean_face's_outermost_heavy_atom_ang": 3.7, "doubt": "With a hole in every cell the work function is under 2 eV, so the species probably draws too many electrons. In one such test, putting the holes twice as far apart cut those by 30%, and the line by 0.11 eV.", "binding_energy_eV": {"r²SCAN": 398.03, "RPBE": 398.0, "PBEsol": 398.14}, "shifts": [{"from": "free Ti(NMe2)4's N bonded to 2 C and Ti", "eV": {"r²SCAN": -0.17, "RPBE": -0.32, "PBEsol": -0.12}, "initial-state_part_in_r²SCAN_eV": 1.64, "final-state_part_in_r²SCAN_eV": -1.81}], "in_r²SCAN": {"bader_charge_without_and_with_the_hole_e": [-1.26, -1.18], "species'_gain_of_bader_electrons_with_the_hole": 0.75, "correction_for_the_hole's_images_already_included_eV": -0.05}}, {"line": "C 1s", "atom": "C6", "which_is": "C in C6H18N3Ti, bonded to 3 H and N", "atoms_like_it_with_itself": 1, "bond_lengths_ang": {"H": [1.09, 1.1, 1.1], "N": [1.44]}, "height_over_the_clean_face's_outermost_heavy_atom_ang": 3.9, "doubt": "With a hole in every cell the work function is under 2 eV, so the species probably draws too many electrons. In one such test, putting the holes twice as far apart cut those by 30%, and the line by 0.11 eV.", "binding_energy_eV": {"r²SCAN": 285.68, "RPBE": 285.63, "PBEsol": 285.58}, "shifts": [{"from": "free Ti(NMe2)4's C bonded to 3 H and N (the mean of 8 such atoms, at 290.83 eV in r²SCAN, which lie from 290.77 to 290.88)", "eV": {"r²SCAN": -0.52, "RPBE": -0.67, "PBEsol": -0.48}, "initial-state_part_in_r²SCAN_eV": 1.3, "final-state_part_in_r²SCAN_eV": -1.82}], "in_r²SCAN": {"bader_charge_without_and_with_the_hole_e": [0.43, -0.73], "species'_gain_of_bader_electrons_with_the_hole": 0.66, "correction_for_the_hole's_images_already_included_eV": -0.06}}, {"line": "C 1s", "atom": "C7", "which_is": "C in C6H18N3Ti, bonded to 3 H and N", "atoms_like_it_with_itself": 5, "bond_lengths_ang": {"H": [1.09, 1.1, 1.1], "N": [1.46]}, "height_over_the_clean_face's_outermost_heavy_atom_ang": 3.1, "binding_energy_eV": {"r²SCAN": 285.68, "RPBE": 285.61, "PBEsol": 285.55}, "shifts": [{"from": "free Ti(NMe2)4's C bonded to 3 H and N (the mean of 8 such atoms, at 290.83 eV in r²SCAN, which lie from 290.77 to 290.88)", "eV": {"r²SCAN": -0.51, "RPBE": -0.7, "PBEsol": -0.51}, "initial-state_part_in_r²SCAN_eV": 1.73, "final-state_part_in_r²SCAN_eV": -2.24}], "in_r²SCAN": {"bader_charge_without_and_with_the_hole_e": [0.29, -0.79], "species'_gain_of_bader_electrons_with_the_hole": 0.61, "range_of_the_like_atoms'_initial-state_shifts_from_this_one_eV": [-0.06, 0.29], "correction_for_the_hole's_images_already_included_eV": -0.01}}, {"line": "Mo 3d5/2", "atom": "Mo8", "which_is": "surface Mo bonded to 10 Mo, and to N of the species", "atoms_like_it_with_itself": 4, "bond_lengths_ang": {"Mo": "2.73 to 3.19", "species N": [2.23]}, "height_over_the_clean_face's_outermost_heavy_atom_ang": 0.1, "binding_energy_eV": {"r²SCAN": 227.76, "RPBE": 227.74, "PBEsol": 227.74}, "shifts": [{"from": "the substrate's own line", "eV": {"r²SCAN": -0.14, "RPBE": -0.16, "PBEsol": -0.15}, "initial-state_part_in_r²SCAN_eV": -0.03, "final-state_part_in_r²SCAN_eV": -0.11}], "in_r²SCAN": {"bader_charge_without_and_with_the_hole_e": [0.2, -0.26], "range_of_the_like_atoms'_initial-state_shifts_from_this_one_eV": [0.0, 0.06], "correction_for_the_hole's_images_already_included_eV": 0.0}}, {"line": "Mo 3d5/2", "atom": "Mo9", "which_is": "surface Mo bonded to 10 Mo, and to Ti of the species", "atoms_like_it_with_itself": 2, "bond_lengths_ang": {"Mo": "2.67 to 3.20", "species Ti": [2.72]}, "height_over_the_clean_face's_outermost_heavy_atom_ang": 0.0, "binding_energy_eV": {"r²SCAN": 227.56, "RPBE": 227.57, "PBEsol": 227.57}, "shifts": [{"from": "the substrate's own line", "eV": {"r²SCAN": -0.33, "RPBE": -0.33, "PBEsol": -0.33}, "initial-state_part_in_r²SCAN_eV": -0.3, "final-state_part_in_r²SCAN_eV": -0.03}], "in_r²SCAN": {"bader_charge_without_and_with_the_hole_e": [-0.23, -0.68], "range_of_the_like_atoms'_initial-state_shifts_from_this_one_eV": [0.0, 0.18], "correction_for_the_hole's_images_already_included_eV": 0.0}}], "agreement_of_the_functionals": {"shifts_whose_sign_they_agree_on": 9, "shifts_whose_sign_they_disagree_on": 0, "their_mean_span": "0.17 eV, or 35% of the shifts' mean size"}, "clean_face's_top_atoms'_binding_energies_in_r²SCAN_eV": ["Mo bonded to 10 Mo, 0.0 Å deep: 227.71", "Mo bonded to 14 Mo, 2.1 Å deep: 228.03"], "structure": {"about": "In Å, with z along the outward normal. The atoms with lines are numbered, and the rest of the species and the slab's nearest atoms follow.", "cell_ang": [[10.891, 0.0, 0.0], [-3.63, 10.268, 0.0], [0.0, 0.0, 23.0]], "atoms": ["Ti1 0.00 0.00 0.00", "N2 -5.57 -2.77 -0.47", "C3 -4.49 -2.49 0.48", "N4 -1.63 1.29 0.04", "N5 -0.16 -1.36 1.33", "C6 -0.31 -2.77 1.55", "C7 1.85 2.42 0.74", "Mo8 -1.41 1.19 -2.18", "Mo9 -0.48 -1.38 -2.30", "C -6.70 -3.23 0.35", "H -7.63 -3.37 -0.23", "H -6.45 -4.18 0.86", "H -6.96 -2.49 1.12", "H -4.28 -3.37 1.10", "H -4.75 -1.65 1.14", "H -3.55 -2.26 -0.05", "N 1.72 1.13 0.06", "C 2.73 0.24 0.65", "H 2.87 2.81 0.63", "H 1.18 3.17 0.31", "H 1.64 2.34 1.82", "H 2.60 -0.79 0.29", "H 2.67 0.24 1.74", "H 3.75 0.56 0.36", "C -1.57 2.62 0.65", "C -2.79 0.62 0.65", "H -0.77 3.22 0.22", "H -1.41 2.56 1.74", "H -2.52 3.15 0.49", "H -2.81 -0.42 0.35", "H -2.74 0.67 1.75", "H -3.73 1.10 0.34", "C -0.06 -0.60 2.56", "H 0.05 0.48 2.36", "H -0.96 -0.71 3.19", "H 0.81 -0.89 3.17", "H -0.41 -3.29 0.59", "H 0.55 -3.19 2.09", "H -1.21 -2.99 2.16", "Mo -4.99 -3.94 -2.24", "Mo -7.77 -3.96 -2.36", "Mo -5.95 -1.44 -2.23", "Mo 1.40 1.20 -2.19", "Mo -3.18 -1.38 -2.36", "Mo 2.19 -1.39 -2.33", "Mo 0.42 -0.09 -4.46", "Mo -4.14 1.19 -2.33", "Mo -1.38 -2.68 -4.48", "Mo 0.42 -3.95 -2.31", "Mo -2.31 3.76 -2.32", "Mo -2.29 -0.11 -4.45", "Mo -0.45 2.45 -4.44", "Mo -6.78 1.15 -2.33", "Mo 0.45 3.75 -2.36", "Mo 1.34 -2.66 -4.46", "Mo -2.26 -3.94 -2.34", "Mo -3.18 2.46 -4.44", "Mo -4.10 -6.48 -2.34"]}, "run_times": ["the ground state of a slab in VASP, in PBEsol and then RPBE and then r²SCAN (101 atoms): 2,316 s on 16 vCPUs (AMD EPYC).", "a core hole of a slab in VASP, in PBEsol and then RPBE and then r²SCAN, 9 runs (101 atoms): 2,403 to 4,667 s each on 16 vCPUs (AMD EPYC, Intel Xeon)."]}